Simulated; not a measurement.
{"formula": "RbCo2Se3", "space_group": "Cmcm", "property": "phonon spectrum", "method": {"name": "harmonic phonons by finite displacements in r²SCAN", "program": "The DFT code for the forces and phonopy 4.13 for the interpolation, with our own scripts for the force constants and sums", "known_error": "In our tests on crystals that r²SCAN makes magnetic metals, the highest optical frequency at Γ, without any longitudinal shift, was typically 4% from the measured one and at worst 19% (12 crystals), but it gave a stable ferromagnet (hcp Co) a large imaginary mode in two programs."}, "notes": ["The force constants are from frozen waves at 6 distinct wavevectors, on a superlattice that is at least 10 Å across. The softest waves were calculated again with more k-points.", "The electrons are smeared by 0.15 eV, which weakens any anomaly that comes from the Fermi surface.", "The sums over the modes are given whether or not the crystal survives to each temperature, and leave out anharmonicity, thermal expansion, the electrons' part and the spins' part.", "The k-points can move a metal's low modes far: in our tests a denser mesh raised one by half in one metal, and made a large imaginary one real in another.", "An instability that the Fermi surface causes between the calculated wavevectors could be missed, as could a weak one to a uniform strain.", "The Debye temperature is that of a Debye spectrum with the same mean frequency, and can lie far from the usual one, which rests on the sound waves.", "The dispersion's lines are in the reciprocal axes of the conventional cell, and run from Γ up to the wave that doubles the primitive cell. A point with * is interpolated, which is least sure for the lowest branches, and can make a real mode imaginary.", "Wavevectors q are in the reciprocal axes of the conventional cell. After ≡ comes the shortest equivalent one.", "The remaining notes are on the crystal's structure and ground state.", "r²SCAN can give a metal moments that are too large, or that the real one lacks, and can choose the wrong order."], "caution": "Some of these results are doubtful; see the notes after them.", "structure": {"cell": {"a": 9.618, "b": 11.988, "c": 5.44}, "sites": [["Rb", "4c", 0, 0.1687, 0.25], ["Co", "8e", 0.3555, 0, 0], ["Se", "4c", 0, 0.6147, 0.25], ["Se", "8g", 0.2258, 0.8835, 0.25]], "relaxed_in": "r²SCAN", "starting_structure": "a calculated one from the Open Quantum Materials Database"}, "values": {"has_imaginary_modes": false, "highest_frequency_cm-1": 311, "optical_frequencies_at_gamma_cm-1": [25, 48, 48, 58, 61, 65, 65, 68, 70, 79, 84, 88, 90, 91, 113, 114, 117, 125, 168, 180, 187, 194, 207, 215, 231, 233, 243, 244, 261, 269, 283, 300, 309], "frequencies_at_zone_boundary_cm-1": {"q = (1/2, 1/2, 0)": [19, 28, 32, 38, 39, 46, 47, 58, 62, 65, 65, 77, 82, 85, 87, 88, 93, 113, 116, 117, 123, 168, 179, 187, 188, 208, 215, 231, 233, 244, 244, 258, 271, 282, 301, 307], "q = (1, 0, 0) ≡ (0, 1, 0)": [22, 22, 25, 31, 48, 51, 57, 62, 63, 65, 66, 68, 79, 87, 90, 93, 95, 114, 114, 115, 122, 168, 179, 184, 186, 209, 215, 230, 233, 244, 244, 256, 269, 284, 298, 311], "q = (1/2, 1/2, 1/2)": [32, 32, 48, 48, 51, 51, 60, 60, 65, 65, 71, 71, 77, 77, 91, 91, 93, 93, 110, 110, 156, 156, 168, 168, 210, 210, 240, 240, 240, 240, 256, 256, 289, 289, 291, 291], "q = (1, 0, 1/2)": [35, 35, 36, 36, 53, 53, 61, 61, 66, 66, 71, 71, 88, 88, 88, 88, 91, 91, 110, 110, 155, 155, 166, 166, 210, 210, 240, 240, 240, 240, 255, 255, 288, 288, 293, 293], "q = (0, 0, 1/2)": [40, 40, 47, 47, 53, 53, 54, 54, 62, 62, 63, 63, 83, 83, 91, 91, 93, 93, 108, 108, 156, 156, 170, 170, 210, 210, 240, 240, 241, 241, 257, 257, 289, 289, 292, 292]}, "dispersion_cm-1": {"(ζ, 0, 0)": {"ζ = 0": [0, 0, 0, 25, 48, 48, 58, 61, 65, 65, 68, 70, 79, 84, 88, 90, 91, 113, 114, 117, 125, 168, 180, 187, 194, 207, 215, 231, 233, 243, 244, 261, 269, 283, 300, 309], "ζ = 1/2*": [20, 27, 32, 35, 43, 47, 48, 54, 60, 65, 67, 77, 82, 86, 86, 88, 93, 113, 116, 117, 123, 168, 179, 185, 190, 208, 215, 231, 233, 244, 244, 258, 271, 282, 301, 308], "ζ = 1": [22, 22, 25, 31, 48, 51, 57, 62, 63, 65, 66, 68, 79, 87, 90, 93, 95, 114, 114, 115, 122, 168, 179, 184, 186, 209, 215, 230, 233, 244, 244, 256, 269, 284, 298, 311]}, "(0, ζ, 0)": {"ζ = 0": [0, 0, 0, 25, 48, 48, 58, 61, 65, 65, 68, 70, 79, 84, 88, 90, 91, 113, 114, 117, 125, 168, 180, 187, 194, 207, 215, 231, 233, 243, 244, 261, 269, 283, 300, 309], "ζ = 1/2*": [15, 16, 25, 29, 39, 52, 56, 62, 63, 68, 68, 68, 78, 84, 89, 91, 93, 113, 115, 116, 124, 168, 179, 186, 189, 208, 215, 231, 233, 243, 244, 258, 269, 283, 299, 310], "ζ = 1": [22, 22, 25, 31, 48, 51, 57, 62, 63, 65, 66, 68, 79, 87, 90, 93, 95, 114, 114, 115, 122, 168, 179, 184, 186, 209, 215, 230, 233, 244, 244, 256, 269, 284, 298, 311]}, "(0, 0, ζ)": {"ζ = 0": [0, 0, 0, 25, 48, 48, 58, 61, 65, 65, 68, 70, 79, 84, 88, 90, 91, 113, 114, 117, 125, 168, 180, 187, 194, 207, 215, 231, 233, 243, 244, 261, 269, 283, 300, 309], "ζ = 1/4*": [19, 30, 35, 47, 47, 49, 53, 59, 60, 62, 71, 71, 75, 83, 88, 88, 95, 97, 112, 119, 138, 167, 170, 184, 199, 214, 221, 236, 239, 242, 249, 260, 276, 285, 297, 303], "ζ = 1/2": [40, 40, 47, 47, 53, 53, 54, 54, 62, 62, 63, 63, 83, 83, 91, 91, 93, 93, 108, 108, 156, 156, 170, 170, 210, 210, 240, 240, 241, 241, 257, 257, 289, 289, 292, 292]}}, "density_of_states": {"bin_width_cm-1": 20, "percent_of_modes": [1, 8, 12, 15, 13, 6, 2, 2, 7, 3, 5, 6, 10, 2, 7, 2]}, "mean_frequency_cm-1": 140, "mean_frequency_by_element_cm-1": {"Rb": 58, "Co": 192, "Se": 133}, "debye_temperature_of_the_mean_frequency_K": 269, "widest_gap_cm-1": 8, "branch_groups": [{"branches": 32, "range_cm-1": [0, 261], "kinetic_energy_percent": {"Se": 51, "Co": 30, "Rb": 19}}, {"branches": 4, "range_cm-1": [269, 311], "kinetic_energy_percent": {"Co": 58, "Se": 42}}], "zero_point_energy_meV_per_atom": 26.1, "vibrational_free_energy_meV_per_atom": {"50 K": 24, "100 K": 18, "200 K": -9, "298 K": -46, "600 K": -205, "1000 K": -475}, "vibrational_entropy_J_per_K_mol_atoms": {"50 K": 8.1, "100 K": 18.0, "200 K": 32.0, "298 K": 41.3, "600 K": 58.2, "1000 K": 70.9}, "isochoric_heat_capacity_J_per_K_mol_atoms": {"50 K": 11.0, "100 K": 17.6, "200 K": 22.4, "298 K": 23.7, "600 K": 24.6, "1000 K": 24.8}, "isochoric_specific_heat_at_298_K_J_per_g_K": 0.323, "mean_on_site_force_constant_N_per_m": {"Rb": 19, "Co": 153, "Se": 113}, "rms_displacement_along_one_axis_at_298_K_Å": {"Rb": 0.19, "Co": 0.132, "Se": 0.154}, "rms_displacement_along_one_axis_at_0_K_Å": {"Rb": 0.061, "Co": 0.048, "Se": 0.051}, "rms_displacement_by_axis_at_298_K_Å": {"Rb": {"a": 0.18, "b": 0.227, "c": 0.156}, "Co": {"a": 0.126, "b": 0.155, "c": 0.11}, "Se": {"a": 0.151, "b": 0.178, "c": 0.129}}}, "ground_state": {"method": "r²SCAN", "program": "dft", "energy_above_hull_meV_per_atom": 32, "magnetic_order": "antiferromagnetic"}, "notes_on_the_results": {"notes": ["The zone's boundary is listed only where a wave doubles the cell. The softest mode there has 58% of its kinetic energy on Se, 27% on Co and 15% on Rb.", "It's calculated as a metal, without LO–TO splitting, so if the real crystal has a gap, the top of each band of modes may be too low.", "The forces are those of its calculated antiferromagnetic order at 0 K.", "The remaining notes are on the crystal's structure and ground state.", "The ground state's bands, in r²SCAN, touch or overlap only slightly, and that functional can close a real gap."]}, "run_times": {"this_property": ["r²SCAN single point, 67 runs (spin-polarised): from 67 s (12 atoms, 256 k-points) to 13 min (24 atoms, 256 k-points) on 16 vCPUs, summing to 5.9 h.", "phonopy, phonon spectrum and thermal properties from given force constants (12 atoms): 2 s on 4 vCPUs (AMD EPYC).", "phonopy, phonon density of states from given force constants (12 atoms): 2 s on 4 vCPUs (AMD EPYC).", "phonopy, phonon dispersion from given force constants (12 atoms): 1 s on 4 vCPUs (AMD EPYC).", "Together these used 95 vCPU-hours."]}}